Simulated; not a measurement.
{"formula": "Mn5CuAl6", "space_group": "Cmmm", "property": "orbital make-up of the electronic states", "method": {"name": "r²SCAN, with Löwdin's projections of the states", "program": "our DFT code", "known_error": "In our tests on 61 crystals, our DFT code and VASP agreed within 0.05 eV on a centre and 1 point on a share nine times in ten, but another choice of orbitals often changes a share by 10 to 60% of itself, and typically moves a centre by 0.1 eV, or by 0.3 for an early metal's d and 0.7 for a metal's p."}, "notes": ["Our DFT code projects the states on free atoms' orbitals, made orthogonal by Löwdin's method, and our own script averages over energy, so counts and shares are approximate.", "A shell's centre is the mean energy of the middle 80% of its filled states, over all its element's atoms, and its marks are the means around their 10% and 90% points. Its count includes its share of the bonds, so a formally empty shell has one too.", "Energies are from the Fermi level, and states are counted down to −12 eV, or −17 for Al 3p. A shell may have gaps between its marks, so its centre is a mean and needn't be a level. Weight in a distant band can pull a mark far out, and the centre too.", "Densities of states are of both spins, and are converged to about 5%, except beside narrow peaks and in dips. Those at the Fermi level are averaged over about 0.1 eV, so beside a steep edge they take in its tail.", "The rest of the states lies in shells that aren't named, such as most elements' outer s, or in no orbital, as between the atoms. Most metals' empty p shells aren't projected on, so their neighbours' counts and shares take in part of that weight.", "The remaining notes are on the crystal's structure and ground state.", "r²SCAN can give a metal moments that are too large, or that the real one lacks, and can choose the wrong order.", "r²SCAN's large moments on Mn made several metals' volumes over 5% too large in our tests."], "caution": "The crystal's structure or ground state is in some doubt; see the notes after the results.", "structure": {"cell": {"a": 3.929, "b": 11.85, "c": 7.086}, "sites": [["Mn", "2a", 0, 0, 0], ["Mn", "4i", 0, 0.3346, 0], ["Mn", "4j", 0, 0.3316, 0.5], ["Cu", "2d", 0, 0, 0.5], ["Al", "4l", 0, 0.5, 0.2537], ["Al", "8n", 0, 0.167, 0.2504]], "relaxed_in": "r²SCAN", "starting_structure": "a calculated one from the Alexandria database"}, "values": {"filled_shells": {"Mn 3d": {"electrons_per_atom": 5.8, "centre_eV": -2.47, "lower_mark_eV": -4.3, "upper_mark_eV": -0.8}, "Cu 3d": {"electrons_per_atom": 9.7, "centre_eV": -3.87, "lower_mark_eV": -4.8, "upper_mark_eV": -2.7}, "Al 3p": {"electrons_per_atom": 2.5, "centre_eV": -3.86, "lower_mark_eV": -7.7, "upper_mark_eV": -0.9}}, "states_at_the_fermi_level_per_eV_per_atom": 0.38, "mean_states_per_eV_per_atom_in_ranges_from_the_fermi_level": {"−1.5 to 0 eV": 0.58, "−0.3 to 0 eV": 0.41, "0 to 0.3 eV": 0.39, "0 to 1.5 eV": 0.47}, "shares_at_the_fermi_level_percent": {"Mn 3d": 59, "Al 3p": 28, "Cu 3d": 2, "the rest": 11}, "states_at_the_fermi_level_per_eV_per_atom_of_its_element": {"Mn 3d": 0.53, "Cu 3d": 0.099, "Al 3p": 0.21}}, "ground_state": {"method": "r²SCAN", "program": "our DFT code", "energy_above_hull_meV_per_atom": 11, "magnetic_order": "ferrimagnetic"}, "notes_on_the_results": {"notes": ["Within 1.5 eV of the Fermi level the density of states, per eV and atom and averaged over about 0.1 eV, is highest (0.80) at −0.80 eV. Within 1.5 eV of the Fermi level it is lowest (0.37) at +0.05 eV.", "The remaining notes are on the crystal's structure and ground state.", "The crystal's relaxation moved far from the starting structure."]}, "run_times": {"this_property": ["Our DFT code, r²SCAN single point with density of states (12 atoms, 500 k-points, 3,240-point k-mesh for the density of states, spin-polarised): 1.8 min on 16 vCPUs (AMD EPYC)."]}}